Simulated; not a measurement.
{"material": "Y₃Si₅ on InGaAs₂(110)", "family": "semiconductors under one contact", "design": {"semiconductor": "InGaAs2", "face": "(110)", "contact": "Y3Si5"}, "name": "Y₃Si₅ on InGaAs₂(110)", "semiconductor": "InGaAs2", "semiconductor_face": "(110)", "contact": "Y3Si5", "contact_structure": "AlB₂ type with ordered vacancies", "contact_space_group": "P-62m", "spin": "none, so any magnetic order is left out", "terminating_element": null, "segregated_element": null, "method": "Periodic cells of alternating semiconductor and contact, each with two interfaces and its own orientation of the contact, which takes the strain. The learned potential PET-MAD chose each cell's endings and arrangement. Our DFT code then relaxed all but the semiconductor's middle in r²SCAN (PAW, 480 eV). A barrier joins r²SCAN's Fermi level to the bulk's HSE06 band edges through the electrostatic potential in that middle, with spin–orbit coupling in the valence edge. It and the interface energy are means of the cell's two interfaces. The interface energy is against the bulk semiconductor and the strained contact, whose strain energy is the learned potential's, at the chemical potentials given, which are in the middle of any range that is left free, and against the pure element for any added atoms. That with no reservoir has each cell at the potentials that favour it least, of those that the two crystals allow with the difference between the two mixed elements held as given. A relaxation has settled once its forces are under 0.12 eV/Å and the next step promises under 0.03 eV, or once they are under 0.35 eV/Å and two steps have gained under 0.03 eV.", "check_against_measurements": {"summary": "The calculated electron barriers were compared with 84 published values, for cleanly laid metals and a few silicides on 16 semiconductors, and their difference between two semiconductors under one contact was 0.42 eV off (root mean square), or 0.38 eV without two partly finished cases. Diamond, SiC, GaN and ZnO were then set aside, as their barriers had been 0.6 to 1.2 eV off in separate checks of changing the contact, and on the other eleven it was 0.30 eV off, against 0.58 eV for predicting none, with barriers that were 0.16 eV too low on average, and nearly 0.4 eV on ZnS, ZnTe and CdTe. The difference between two contacts on one III–V crystal was worse than predicting none, and so was that between two nitrides or other such compounds on Si or Ge. On Ge, counting a later comparison, six of the seven contacts that were calculated under 0.35 eV measure 0.49 to 0.60. The ordered alloys, InAs, GaSb, AlSb, AlP, BP, BAs, BeTe, CdSe, the polar faces of CdS, compound contacts on any of these but Si and Ge, hole barriers, interface energies and the effect of changing the face are unchecked.", "properties": {"electron barrier": {"bar": "missed, with an error in a change of 0.42 eV, against a bar of 0.40 and 1.50 for predicting no change, once two partly finished cases are counted", "least_change_taken_as_resolved": "0.45 eV"}}, "failed": {"a barrier's change between two contacts on one III–V crystal": "an error in a change of 0.22 eV, against a bar of 0.40 and 0.17 for predicting no change", "a barrier's change between two nitrides or other such compounds on Si or Ge": "an error in a change of 0.36 eV, against a bar of 0.40 and 0.26 for predicting no change"}}, "notes": ["arsenic's chemical potential is against its layers as r²SCAN relaxed them, which lie much further apart than in grey arsenic", "every interface is clean and at 0 K; the search lets the outer 3 to 4 Å of each crystal mix, which for a reactive metal can take up most or all of the contact, as that may be only 11 Å thick", "the search is short and can miss the lowest arrangement, and the barriers have no image lowering or band bending", "the k-mesh is shifted to leave out the zone's centre, so states at a band's very edge aren't sampled; a negative barrier means that the Fermi level lies in the band, and its size is rough", "VASP supplied the band edges' small steps from the k-mesh to the true extrema, and the spin–orbit shift", "the two mixed elements' chemical potentials differ as the energies of formation of InAs and GaAs do, or as nearly as the contact allows", "InGaAs₂ is an ordered crystal, which stands for the alloy with equal parts"], "caution": "Some of these results are doubtful; see the notes after them.", "electron_barrier_eV": 0.06, "hole_barrier_eV": 0.45, "hse06_band_gap_eV": 0.52, "interface_energy_J_per_m2": -0.05, "interface_energy_with_no_reservoir_J_per_m2": 0.6, "values_are": "means over the cells", "cells_without_a_result": 0, "barrier_standard_error_eV": 0.19, "barrier_standard_error_is": "from the difference between a cell's two interfaces", "chemical_potentials_against_the_elements_eV": {"In": -0.36, "Ga": -0.49, "As": -0.36, "Y": -0.96, "Si": -0.58}, "cells": [{"contact_face": "(11-20)", "contact_strains_percent": [2.9, -0.2], "area_angstrom2": 98.4, "formula": "As51Ga25In24Si39Y31", "electron_barrier_eV": 0.06, "hole_barrier_eV": 0.45, "interface_energy_J_per_m2": -0.05, "rough_electron_barriers_at_the_semiconductors_upper_and_lower_faces_from_the_field_in_its_middle_eV": [-0.12, 0.25], "k_mesh": [4, 2, 1], "largest_force_eV_per_angstrom": 0.105, "relaxation_settled": true, "thickest_mixed_layer_angstrom": 3.3, "contact_atoms": 70, "contact_atoms_over_3.6_angstrom_from_the_semiconductors": 46, "structure_from_the_learned_potential": {"lattice_angstrom": [[8.308, 0.0, 0.0], [0.0, 11.84, 0.0], [-4.115, -4.509, 41.094]], "species": ["Si", "Si", "Si", "Si", "Si", "Si", "Si", "Si", "Si", "Si", "Y", "Y", "Y", "Y", "Y", "Y", "As", "As", "Ga", "As", "Ga", "Ga", "As", "As", "As", "In", "In", "As", "As", "In", "In", "Ga", "Ga", "Ga", "Ga", "As", "As", "As", "As", "As", "In", "As", "In", "As", "In", "As", "In", "Ga", "As", "Ga", "As", "Ga", "As", "Ga", "As", "As", "In", "As", "In", "As", "In", "As", "In", "Ga", "As", "Ga", "As", "Ga", "As", "Ga", "As", "As", "In", "As", "In", "As", "In", "As", "In", "Ga", "As", "Ga", "As", "Ga", "As", "Ga", "As", "As", "As", "As", "As", "In", "In", "In", "In", "Ga", "Ga", "Ga", "Ga", "As", "As", "As", "As", "In", "In", "As", "As", "As", "Ga", "In", "Y", "In", "As", "As", "As", "Y", "Y", "Y", "As", "Y", "Y", "Y", "Ga", "Si", "Si", "Si", "Si", "Si", "Si", "Si", "Si", "Si", "Y", "Y", "Y", "Y", "Y", "Y", "Si", "Si", "Si", "Si", "Si", "Si", "Si", "Si", "Si", "Si", "Y", "Y", "Y", "Y", "Y", "Y", "Si", "Si", "Si", "Si", "Si", "Si", "Si", "Si", "Si", "Si", "Y", "Y", "Y", "Y", "Y", "Y"], "cartesian_positions_angstrom": [[6.23, 1.673, -15.738], [2.076, 1.747, -15.529], [6.231, 9.421, -15.264], [2.077, 9.433, -15.26], [2.077, 5.862, -15.103], [6.232, 5.888, -15.06], [6.236, 3.633, -14.256], [6.23, 11.557, -14.206], [2.077, 11.548, -14.167], [2.079, 3.749, -13.971], [4.163, 1.653, -13.302], [8.299, 1.654, -13.301], [8.303, 9.561, -13.129], [4.156, 9.562, -13.129], [4.16, 5.708, -12.682], [8.299, 5.702, -12.678], [6.231, 7.779, -12.062], [2.076, 7.739, -12.045], [6.215, 3.753, -11.829], [2.082, 1.52, -11.214], [0.136, 11.749, -11.072], [4.037, 11.75, -11.07], [6.235, 1.425, -11.1], [4.178, 4.782, -9.535], [8.289, 4.781, -9.538], [6.233, 8.673, -9.542], [2.078, 8.656, -9.539], [0.008, 10.298, -9.177], [4.153, 10.297, -9.176], [2.078, 3.237, -9.261], [6.233, 3.207, -9.009], [0.005, 5.915, -7.32], [4.154, 5.916, -7.317], [0.042, 11.848, -7.229], [4.121, 11.848, -7.229], [2.08, 7.273, -7.306], [2.082, 1.422, -7.306], [6.234, 7.278, -7.308], [6.237, 1.326, -7.22], [0.0, 10.478, -5.193], [6.231, 8.88, -5.193], [0.0, 4.557, -5.193], [6.231, 2.96, -5.193], [4.154, 10.478, -5.193], [2.077, 8.88, -5.193], [4.154, 4.557, -5.193], [2.077, 2.96, -5.193], [0.0, 0.0, -3.116], [6.231, 7.283, -3.116], [0.0, 5.92, -3.116], [6.231, 1.363, -3.116], [4.154, 0.0, -3.116], [2.077, 7.283, -3.116], [4.154, 5.92, -3.116], [2.077, 1.363, -3.116], [0.0, 10.478, -1.038], [6.231, 8.88, -1.038], [0.0, 4.557, -1.038], [6.231, 2.96, -1.038], [4.154, 10.478, -1.038], [2.077, 8.88, -1.038], [4.154, 4.557, -1.038], [2.077, 2.96, -1.038], [0.0, 0.0, 1.038], [6.231, 7.283, 1.038], [0.0, 5.92, 1.038], [6.231, 1.363, 1.038], [4.154, 0.0, 1.038], [2.077, 7.283, 1.038], [4.154, 5.92, 1.038], [2.077, 1.363, 1.038], [0.0, 10.478, 3.116], [6.231, 8.88, 3.116], [0.0, 4.557, 3.116], [6.231, 2.96, 3.116], [4.154, 10.478, 3.116], [2.077, 8.88, 3.116], [4.154, 4.557, 3.116], [2.077, 2.96, 3.116], [0.0, 0.0, 5.193], [6.231, 7.283, 5.193], [0.0, 5.92, 5.193], [6.231, 1.363, 5.193], [4.154, 0.0, 5.193], [2.077, 7.283, 5.193], [4.154, 5.92, 5.193], [2.077, 1.363, 5.193], [0.036, 4.493, 7.224], [4.113, 4.553, 7.254], [4.148, 10.439, 7.244], [0.016, 10.508, 7.286], [6.211, 3.003, 7.211], [6.26, 8.901, 7.254], [2.04, 8.848, 7.306], [2.106, 2.862, 7.361], [4.022, 5.947, 9.282], [8.142, 5.733, 9.322], [4.086, 11.826, 9.267], [0.131, 11.872, 9.352], [6.17, 7.239, 9.292], [6.288, 1.471, 9.386], [1.908, 7.25, 9.435], [2.145, 1.472, 9.623], [6.775, 3.88, 11.067], [6.293, 8.883, 11.277], [4.139, 4.702, 11.384], [4.097, 10.407, 11.417], [0.107, 10.537, 11.536], [3.701, 2.232, 11.662], [2.075, 8.673, 11.77], [6.155, 0.39, 11.95], [1.574, 5.513, 12.052], [6.29, 7.03, 13.452], [1.925, 2.881, 13.567], [6.41, 2.939, 13.603], [4.222, 9.116, 14.433], [-0.006, 9.133, 14.457], [4.319, 5.004, 14.437], [6.226, 11.08, 14.5], [8.234, 4.998, 14.681], [4.162, 1.208, 14.752], [0.004, 1.146, 14.869], [2.142, 6.999, 15.01], [2.112, 11.014, 15.562], [2.158, 3.122, 15.865], [6.283, 7.234, 15.819], [2.118, 8.909, 16.676], [6.263, 9.492, 16.658], [6.239, 5.041, 16.803], [2.112, 5.236, 16.872], [6.254, 1.124, 16.985], [2.107, 1.078, 17.041], [4.228, 3.108, 17.976], [0.0, 3.111, 17.988], [4.204, 7.075, 17.944], [0.029, 7.068, 17.949], [4.191, 11.047, 18.055], [0.033, 11.048, 18.073], [6.27, 8.996, 19.026], [2.119, 9.064, 19.058], [6.264, 1.398, 19.342], [2.119, 1.591, 19.392], [6.266, 4.857, 19.206], [2.12, 4.721, 19.249], [6.266, 11.033, 20.285], [2.117, 11.118, 20.26], [6.268, 7.009, 20.241], [2.118, 6.975, 20.173], [4.18, 9.035, 21.282], [0.05, 9.035, 21.28], [4.195, 1.042, 21.434], [0.034, 1.042, 21.431], [4.192, 5.143, 21.334], [0.038, 5.144, 21.334], [6.27, 3.098, 22.091], [2.116, 3.08, 22.128], [6.27, 7.335, 22.592], [2.116, 7.318, 22.552], [6.271, 10.697, 22.652], [2.118, 10.736, 22.652], [6.27, 5.068, 23.478], [2.116, 5.07, 23.472], [6.27, 1.158, 23.58], [2.114, 1.144, 23.624], [4.197, 3.117, 24.583], [0.032, 3.117, 24.582], [4.2, 6.977, 24.669], [0.032, 6.976, 24.669], [4.228, 11.12, 24.766], [0.004, 11.121, 24.769]]}, "structure_relaxed_in_r2scan": {"lattice_angstrom": [[8.308, 0.0, 0.0], [0.0, 11.84, 0.0], [-4.117, -4.513, 41.132]], "species": ["Si", "Si", "Si", "Si", "Si", "Si", "Si", "Si", "Si", "Si", "Y", "Y", "Y", "Y", "Y", "Y", "As", "As", "Ga", "As", "Ga", "Ga", "As", "As", "As", "In", "In", "As", "As", "In", "In", "Ga", "Ga", "Ga", "Ga", "As", "As", "As", "As", "As", "In", "As", "In", "As", "In", "As", "In", "Ga", "As", "Ga", "As", "Ga", "As", "Ga", "As", "As", "In", "As", "In", "As", "In", "As", "In", "Ga", "As", "Ga", "As", "Ga", "As", "Ga", "As", "As", "In", "As", "In", "As", "In", "As", "In", "Ga", "As", "Ga", "As", "Ga", "As", "Ga", "As", "As", "As", "As", "As", "In", "In", "In", "In", "Ga", "Ga", "Ga", "Ga", "As", "As", "As", "As", "In", "In", "As", "As", "As", "Ga", "In", "Y", "In", "As", "As", "As", "Y", "Y", "Y", "As", "Y", "Y", "Y", "Ga", "Si", "Si", "Si", "Si", "Si", "Si", "Si", "Si", "Si", "Y", "Y", "Y", "Y", "Y", "Y", "Si", "Si", "Si", "Si", "Si", "Si", "Si", "Si", "Si", "Si", "Y", "Y", "Y", "Y", "Y", "Y", "Si", "Si", "Si", "Si", "Si", "Si", "Si", "Si", "Si", "Si", "Y", "Y", "Y", "Y", "Y", "Y"], "cartesian_positions_angstrom": [[6.233, 1.664, -15.78], [2.078, 1.725, -15.534], [6.232, 9.48, -15.323], [2.078, 9.484, -15.296], [2.077, 5.82, -15.146], [6.232, 5.779, -15.137], [6.235, 3.57, -14.293], [6.233, 11.587, -14.234], [2.078, 11.569, -14.169], [2.078, 3.707, -14.023], [4.173, 1.646, -13.306], [8.292, 1.645, -13.305], [8.296, 9.577, -13.148], [4.167, 9.578, -13.147], [4.179, 5.72, -12.662], [8.282, 5.718, -12.655], [6.232, 7.78, -12.052], [2.076, 7.731, -12.05], [6.22, 3.743, -11.86], [2.079, 1.487, -11.186], [0.137, 11.738, -11.076], [4.024, 11.74, -11.076], [6.234, 1.425, -11.106], [4.18, 4.783, -9.517], [8.286, 4.783, -9.517], [6.232, 8.709, -9.531], [2.078, 8.689, -9.536], [0.01, 10.311, -9.156], [4.147, 10.311, -9.157], [2.079, 3.244, -9.264], [6.233, 3.204, -9.012], [0.011, 5.919, -7.317], [4.145, 5.918, -7.316], [0.043, 11.854, -7.223], [4.116, 11.853, -7.223], [2.078, 7.282, -7.299], [2.079, 1.425, -7.311], [6.232, 7.276, -7.301], [6.233, 1.323, -7.221], [0.0, 10.478, -5.193], [6.231, 8.88, -5.193], [0.0, 4.557, -5.193], [6.231, 2.96, -5.193], [4.154, 10.478, -5.193], [2.077, 8.88, -5.193], [4.154, 4.557, -5.193], [2.077, 2.96, -5.193], [0.0, 0.0, -3.116], [6.231, 7.283, -3.116], [0.0, 5.92, -3.116], [6.231, 1.363, -3.116], [4.154, 0.0, -3.116], [2.077, 7.283, -3.116], [4.154, 5.92, -3.116], [2.077, 1.363, -3.116], [0.0, 10.478, -1.038], [6.231, 8.88, -1.038], [0.0, 4.557, -1.038], [6.231, 2.96, -1.038], [4.154, 10.478, -1.038], [2.077, 8.88, -1.038], [4.154, 4.557, -1.038], [2.077, 2.96, -1.038], [0.0, 0.0, 1.038], [6.231, 7.283, 1.038], [0.0, 5.92, 1.038], [6.231, 1.363, 1.038], [4.154, 0.0, 1.038], [2.077, 7.283, 1.038], [4.154, 5.92, 1.038], [2.077, 1.363, 1.038], [0.0, 10.478, 3.116], [6.231, 8.88, 3.116], [0.0, 4.557, 3.116], [6.231, 2.96, 3.116], [4.154, 10.478, 3.116], [2.077, 8.88, 3.116], [4.154, 4.557, 3.116], [2.077, 2.96, 3.116], [0.0, 0.0, 5.193], [6.231, 7.283, 5.193], [0.0, 5.92, 5.193], [6.231, 1.363, 5.193], [4.154, 0.0, 5.193], [2.077, 7.283, 5.193], [4.154, 5.92, 5.193], [2.077, 1.363, 5.193], [0.034, 4.507, 7.221], [4.109, 4.56, 7.249], [4.143, 10.438, 7.227], [0.01, 10.516, 7.278], [6.218, 3.006, 7.22], [6.258, 8.899, 7.266], [2.029, 8.851, 7.306], [2.098, 2.867, 7.371], [3.994, 5.956, 9.285], [8.12, 5.736, 9.339], [4.111, 11.821, 9.249], [0.115, 11.883, 9.35], [6.155, 7.243, 9.302], [6.3, 1.495, 9.38], [1.882, 7.276, 9.453], [2.155, 1.458, 9.611], [6.815, 3.917, 11.098], [6.297, 8.905, 11.296], [4.141, 4.68, 11.361], [4.106, 10.383, 11.332], [0.094, 10.577, 11.498], [3.664, 2.23, 11.691], [2.057, 8.737, 11.824], [6.111, 0.386, 11.942], [1.668, 5.672, 12.133], [6.291, 7.027, 13.433], [1.95, 2.94, 13.56], [6.402, 2.947, 13.621], [4.243, 9.094, 14.474], [-0.028, 9.102, 14.496], [4.328, 4.995, 14.452], [6.228, 11.042, 14.484], [8.246, 4.971, 14.663], [4.177, 1.245, 14.78], [0.024, 1.171, 14.866], [2.143, 6.998, 15.22], [2.12, 11.031, 15.513], [2.147, 3.1, 15.881], [6.278, 7.171, 15.812], [2.109, 8.98, 16.712], [6.26, 9.373, 16.727], [6.239, 4.966, 16.757], [2.116, 5.207, 16.927], [6.263, 1.168, 16.928], [2.113, 1.047, 17.039], [4.213, 3.109, 17.962], [0.019, 3.113, 17.973], [4.217, 7.083, 17.938], [0.016, 7.076, 17.942], [4.188, 11.039, 18.039], [0.046, 11.03, 18.045], [6.275, 9.011, 19.066], [2.122, 9.036, 19.067], [6.263, 1.374, 19.275], [2.118, 1.581, 19.369], [6.264, 4.906, 19.152], [2.12, 4.68, 19.278], [6.269, 11.05, 20.24], [2.116, 11.112, 20.212], [6.27, 7.004, 20.233], [2.119, 6.937, 20.133], [4.176, 9.017, 21.263], [0.06, 9.013, 21.261], [4.203, 1.042, 21.4], [0.028, 1.046, 21.396], [4.195, 5.135, 21.318], [0.038, 5.134, 21.318], [6.27, 3.09, 22.155], [2.115, 3.068, 22.122], [6.268, 7.256, 22.573], [2.117, 7.234, 22.5], [6.273, 10.801, 22.598], [2.116, 10.794, 22.61], [6.272, 5.05, 23.502], [2.117, 5.047, 23.475], [6.27, 1.169, 23.589], [2.114, 1.149, 23.595], [4.193, 3.117, 24.601], [0.038, 3.117, 24.6], [4.193, 6.946, 24.647], [0.04, 6.947, 24.645], [4.227, 11.113, 24.748], [0.005, 11.112, 24.748]]}}], "notes_on_the_results": {"notes": ["at electron barriers under 0.17 eV the Fermi level is inside r²SCAN's own conduction band, whose electrons may hold the barrier up", "in its cell the two crystals have mixed, so the interface isn't abrupt: the barrier there is that of the mixed layer found, and not of the contact's own crystal and face, and the interface energy includes the heat of that reaction, as far as this thin cell and short search let it go", "the search could add or remove atoms at the chemical potentials given, as if from a reservoir, and the interface energy includes what that gained; had the two crystals been their only source, with pure elements left over or the alloy's proportions shifted, the same cells would give 0.60 J/m², or less if those elements reacted in turn", "the calculated gap is 0.2 to 0.4 eV narrower than the measured one"]}, "run_times": ["structure search with the learned potential PET-MAD (170 atoms): 833 s on 16 vCPUs (AMD EPYC).", "r²SCAN relaxation in our DFT code (170 atoms): 238 s on 16 vCPUs (AMD EPYC).", "r²SCAN single point in our DFT code (170 atoms): 276 s on 60 vCPUs (Intel Xeon)."]}